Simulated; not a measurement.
{"what": "Modifying a surface, as before an etch: added HF, on β-Si₃N₄(0001) with 6.0 F and 6.0 NH per nm²", "coverage": "8 HF molecules in the cell, which is 5.3 per nm², or 8/3 for each (1×1) cell of the unreconstructed face", "series": "The coverage changes, through 1, 2, 4, 6 and 8 in the cell.", "method": "Plane-wave PAW DFT in our DFT code, with a smooth cutoff centred on 570 eV, a Γ-centred 2×2 mesh, a dipole correction, and Gaussian smearing of 0.02 eV, extrapolated to zero. Slabs and gases were relaxed in r²SCAN+rVV10. RPBE, rev-vdW-DF2 and HSE06 are single points on the r²SCAN+rVV10 structures and lattice, and of those only rev-vdW-DF2 has dispersion. The cell keeps the untreated lattice, so a modified layer can be strained. Energies have no zero-point, thermal or spin–orbit terms, and none is a barrier. Each slab's energy had a search for lower electronic states, spin-polarised ones included (a lighter one in HSE06). Each gas is the lowest of a few shapes, in each functional's own lowest spin, which needn't be the measured ground state.", "starting_surface": "F₉H₂₇N₆₀Si₄₅, over 149.9 Å². The slab was cut from the bulk crystal, with five atomic planes. Its lowest layers are held at the bulk's places, and their cut bonds are capped with H. Its top was annealed with the learned potential PET-MAD-S 1.6, and r²SCAN+rVV10 then chose among several forms. The crystal's own narrow channels run straight through the slab, to its held back. Its lowest empty level lies at its back.", "search": "Basin hopping with short anneals, on the learned potentials PET-MAD-XS and PET-MAD-S (1.6), which have no spin, tried 10,918 structures, with the added atoms on the surface, in its bonds and beneath it. From the lowest, 400 more were tried on another learned potential. The lowest structures at a neighbouring coverage (after a further search) were also tried here, first on a learned potential. The structure shown was missed by this coverage's own search, and found by a further search from a neighbouring coverage's lowest. The surface's own atoms could move, but none was added or lost. A structure didn't count if a molecule had come off (but for a hydride that hydrogen bonds hold), if two like added atoms had bonded, if one lay among the held atoms, or if it stood over 6 Å above the starting top. DFT calculated 28 of them and relaxed 20, with PET-MAD-S choosing the optimiser's steps. The lowest in this cell needn't be the real surface's form, nor one that it can reach.", "known_errors": "This surface's values haven't been checked against measurements. On elemental metals, r²SCAN+rVV10 overbound 14 measured adatoms by a mean 12% of their bonds (0.41 eV), and RPBE erred by 5%. Against nine measured enthalpies of reactions among main-group gases, the bare electronic energies were off by a mean 2% (0.16 eV) in r²SCAN+rVV10, 8% in RPBE, 5% in rev-vdW-DF2 and 2% in HSE06. Against four of tungsten's fluorides, which also lack spin–orbit coupling, r²SCAN+rVV10 overbound by a mean 7% (0.9 eV). Removal energies haven't been checked against measurements, and aren't etch rates. They can jump by several eV between coverages, with how well the hole heals. Of about 1,600 whose remaining atoms another calculation also reached, a fifth were over 10% lower with the rest in its lowest known form. RPBE's removal energies can be far below the others'. In one test each on Si, TiN and HfO₂, relaxing the slabs in RPBE at its own volume raised them by 1, 5 and 19% (up to 0.65 eV), which closed under a fifth of that difference. A second search, twice as hard and from another seed, ended over 0.05 eV a cell above or below the first in 3 of 78 plain overlayers, and in 33 of 76 rebuilt layers. Those 33 differed by a median 3% of the mean reaction energy (0.04 eV), and four by over 10%. On the same structures and one k-point, VASP differed from our DFT code by a mean 0.7% in both 173 reaction energies (0.01 eV) and 100 removal energies (0.03 eV). Lower structures can still have been missed. A rebuilt layer's shift of levels depends on the structure that its search ended in, which all the methods share. In 76 such layers a second search moved it by a mean 22% (0.24 eV) in r²SCAN+rVV10, and by up to 2 eV, with a change of sign. It moved 78 plain overlayers' shifts by a mean 4%, and seven of those by 0.05 to 0.5 eV.", "lowest_structure_in_r²SCAN+rVV10": "Back bonds broken in the cell: 8 (3 of them to the starting surface's bridging OH, NHₓ or F). Added atoms that lie beneath a neighbour, other than H on N, O or a halogen: 1. Atoms other than H, N, O, S and halogens that lie over 1.2 Å from the starting places that they best match: 4 Si (up to 4.7 Å; 3 lifted by over 1.5 Å, and at most 3.7). Still whole: 0 of the 8 HF. New bonds among the surface's own atoms: 1 Si–N. Formed, and still on the surface: 1 NH₄⁺.", "reaction_energies_eV (negative is downhill)": [{"reaction": "HF(g) → HF(surface, split or whole)", "mean_from_the_starting_surface": {"r²SCAN+rVV10": -1.13, "RPBE": -0.79, "rev-vdW-DF2": -0.99, "HSE06": -0.93}, "methods_on_its_sign": "they agree", "mean_from_6_to_8_in_the_cell": {"r²SCAN+rVV10": -1.4, "RPBE": -0.97, "rev-vdW-DF2": -1.25, "HSE06": -1.2}}], "taking_off_an_atom": {"about": "The energy to take one atom of the surface into the gas, alone or with ligands from within 5 Å. PET-MAD-S ranked up to 12 unlike atoms that have enough within that reach, mostly with only their own and the nearest others, and DFT relaxed what the easiest of those left behind. That had no further search, so each value is an upper bound on its reaction's energy in this cell. A lone atom was taken from a modified site. Bonds and moves are net changes, since a like atom can drop into the hole. Only these products were tried.", "from_this_surface": [{"leaves_as": "SiF₄(g)", "its_unpaired_electrons_in_r²SCAN+rVV10": 0, "energy_eV": {"r²SCAN+rVV10": 0.85, "RPBE": -0.46, "rev-vdW-DF2": 0.6, "HSE06": 0.21}, "methods_on_the_sign": "they disagree, though the two with dispersion agree", "bonds_cut": {"Si–N": 1, "Si–F": 1}, "its_ligands": "It had 3 of its 4 ligands, and took 1 from other atoms.", "atoms_tried": 4, "largest_move_of_the_rest_Å": 3.07}, {"leaves_as": "NH₃(g)", "its_unpaired_electrons_in_r²SCAN+rVV10": 0, "energy_eV": {"r²SCAN+rVV10": 1.68, "RPBE": 1.14, "rev-vdW-DF2": 1.61, "HSE06": 1.47}, "methods_on_the_sign": "they agree", "bonds_cut": {"N–H": 1}, "net_bonds_gained_by_the_rest": {"N–H": 1}, "its_ligands": "It had 3 of its 3 ligands already.", "atoms_tried": 7, "largest_move_of_the_rest_Å": 0.93, "with_the_rest_in_its_lowest_known_form": {"about": "Another calculation reached a lower structure of the remaining atoms, by taking NH₃ off the surface with added HF (8 in the cell), in another structure of that surface. Getting there from this one may take several hops, which weren't calculated.", "energy_eV": {"r²SCAN+rVV10": 1.17, "RPBE": 0.72, "rev-vdW-DF2": 1.1, "HSE06": 0.94}}}]}, "the_modified_layer": {"about": "All in r²SCAN+rVV10, as means over each group. For the surface's own atoms, two numbers are the values before and after the modification. Bonds are judged by distance. A back bond joins two of the starting surface's atoms, other than H and terminal groups, and counts as broken once it's 25% longer or another atom has gone into it. ICOHP (more negative for a stronger covalent bond, and not a bond energy) and the bond order ICOBI come from our DFT code's own, still provisional projection, and compare only between bonds of the same elements. Bader's charges are left out where their basins are in doubt. Löwdin's depend on the projection, and show only trends.", "added_atoms": [{"atoms": "7 F, bonded to 1 Si", "height_over_those_Å": 0.71, "Bader_charge_e": -0.87, "Löwdin_charge_e": -0.49, "F–Si": {"length_Å": 1.618, "range_Å": [1.57, 1.73], "ICOHP_eV": -8.34, "ICOBI": 0.61}}, {"atoms": "1 F, bonded to 1 Si, with at least one of those over 0.6 Å above it", "height_over_those_Å": -0.75, "Bader_charge_e": -0.86, "Löwdin_charge_e": -0.47, "F–Si": {"length_Å": 1.572, "ICOHP_eV": -9.03, "ICOBI": 0.68}}, {"atoms": "8 H, bonded to 1 N", "height_over_those_Å": 0.49, "Bader_charge_e": 0.45, "Löwdin_charge_e": 0.34, "H–N": {"length_Å": 1.018, "ICOHP_eV": -8.89, "ICOBI": 0.82}}], "lowest_and_highest_added_atom_over_the_starting_top_Å": [-2.06, 3.88], "mean_distance_to_the_nearest_like_added_atom_Å": {"F": 2.96, "H": 2.92}, "the_surface's_atoms": [{"atoms": "4 N, bonded to 1 H of the added atoms", "rise_Å": -0.07, "Bader_charge_e": [-2.42, -2.03], "change_of_Löwdin_charge_e": 0.09, "back_bonds_an_atom": {"before": 3.0, "kept": 2.0, "broken": 1.0}, "kept_back_bonds": {"to": "Si", "length_Å": [1.728, 1.7], "ICOHP_eV": [-8.19, -8.63], "ICOBI": [0.779, 0.816]}}, {"atoms": "1 lifted N, bonded to 1 H of the added atoms", "rise_Å": 2.86, "Bader_charge_e": [-2.41, -1.98], "change_of_Löwdin_charge_e": 0.08, "back_bonds_an_atom": {"before": 3.0, "kept": 2.0, "broken": 1.0}, "kept_back_bonds": {"to": "Si", "length_Å": [1.715, 1.703], "ICOHP_eV": [-8.2, -8.61], "ICOBI": [0.783, 0.844]}}, {"atoms": "1 lifted N, bonded to 3 H of the added atoms", "rise_Å": 1.9, "Bader_charge_e": [-2.01, -1.11], "change_of_Löwdin_charge_e": 0.45, "back_bonds_an_atom": {"before": 2.0, "kept": 0.0, "broken": 2.0}}, {"atoms": "2 Si, bonded to 1 F of the added atoms", "rise_Å": -0.05, "Bader_charge_e": [3.22, 3.26], "change_of_Löwdin_charge_e": 0.12, "back_bonds_an_atom": {"before": 4.0, "kept": 3.0, "broken": 1.0}, "kept_back_bonds": {"to": "N", "length_Å": [1.737, 1.718], "ICOHP_eV": [-8.06, -8.39], "ICOBI": [0.778, 0.805]}}, {"atoms": "2 lifted Si, bonded to 1 F of the added atoms", "rise_Å": 1.74, "Bader_charge_e": [3.27, 3.31], "change_of_Löwdin_charge_e": 0.15, "back_bonds_an_atom": {"before": 3.0, "kept": 1.5, "broken": 1.5, "new": {"N": 0.5}}, "kept_back_bonds": {"to": "N", "length_Å": [1.7, 1.709], "ICOHP_eV": [-8.59, -8.46], "ICOBI": [0.817, 0.822]}}, {"atoms": "1 Si, bonded to 2 F of the added atoms", "rise_Å": 1.39, "Bader_charge_e": [3.27, 3.33], "change_of_Löwdin_charge_e": 0.1, "back_bonds_an_atom": {"before": 3.0, "kept": 2.0, "broken": 1.0}, "kept_back_bonds": {"to": "N", "length_Å": [1.704, 1.729], "ICOHP_eV": [-8.49, -8.25], "ICOBI": [0.808, 0.782]}}, {"atoms": "1 lifted Si, bonded to 2 F of the added atoms", "rise_Å": 3.69, "Bader_charge_e": [3.27, 3.35], "change_of_Löwdin_charge_e": 0.28, "back_bonds_an_atom": {"before": 3.0, "kept": 1.0, "broken": 2.0}, "kept_back_bonds": {"to": "N", "length_Å": [1.715, 1.672], "ICOHP_eV": [-8.2, -9.11], "ICOBI": [0.783, 0.911]}}], "broken_back_bonds_in_the_cell": 8, "held_by_hydrogen_bonds_alone": {"NH₄⁺": 1}}, "levels_eV": {"about": "The edges are the highest filled and lowest empty levels on the mesh, from the vacuum over the top face. The whole slab's are often states of its untreated back, so the upper half's take only levels with a third or more of their weight above about the starting slab's middle, and can jump by 1 eV or more as a level crosses that share. They are a thin slab's, which may be surface states, and aren't the bulk's ionisation energy or electron affinity.", "edges": {"r²SCAN+rVV10": {"before": {"whole_slab": [-6.26, -1.6], "upper_half": [-6.26, -0.93]}, "after": {"whole_slab": [-6.55, -1.87], "upper_half": [-6.55, -1.4]}}, "HSE06": {"before": {"whole_slab": [-6.92, -1.87], "upper_half": [-6.92, -0.9]}, "after": {"whole_slab": [-7.22, -2.15], "upper_half": [-7.22, -1.32]}}}, "rise_of_the_vacuum_level_over_the_held_atoms'_potential": {"r²SCAN+rVV10": 0.28, "RPBE": 0.28, "rev-vdW-DF2": 0.27, "HSE06": 0.29}}, "other_structures": {"others_that_r²SCAN+rVV10_relaxed_to_within_0.01_to_0.2_eV_a_cell": 0, "some_with_other_sites_or_bonds (which needn't be the next lowest)": [{"r²SCAN+rVV10_energy_above_this_one_eV_a_cell": 0.43, "added_atoms": "8 F bonded to 1 Si; 8 H bonded to 1 N. Broken bonds of the surface's own: 7."}, {"r²SCAN+rVV10_energy_above_this_one_eV_a_cell": 0.97, "added_atoms": "8 H bonded to 1 N; 7 F bonded to 1 Si; 1 F held by hydrogen bonds alone. Broken bonds of the surface's own: 7."}, {"r²SCAN+rVV10_energy_above_this_one_eV_a_cell": 4.78, "added_atoms": "7 F bonded to 1 H; 7 H bonded to 1 F; 1 F held by hydrogen bonds alone; 1 H bonded to 1 N. Broken bonds of the surface's own: 0."}]}, "structure": {"about": "Relaxed in r²SCAN+rVV10, in Cartesian Å, and without its 60 deepest atoms.", "cell": [[13.158, 0.0, 0.0], [-6.579, 11.395, 0.0], [0.0, 0.0, 28.0]], "added": ["F -1.61 3.05 14.13", "H 0.37 2.03 12.54", "F 9.06 1.02 11.99", "F 10.42 3.55 11.92", "H -0.09 6.34 11.73", "H 0.90 7.44 10.89", "F 4.63 0.42 10.83", "F -0.70 4.23 10.24", "F 1.63 4.15 10.10", "H -0.34 6.60 10.10", "F 8.77 2.79 8.80", "F 2.24 6.57 8.77", "H 7.22 1.21 8.32", "H 0.63 4.84 8.31", "H 2.29 1.92 8.26", "H 3.61 4.88 8.19"], "others": ["F -1.05 5.15 12.86", "Si -1.35 3.58 12.67", "N -0.08 2.75 11.99", "F 4.61 2.88 11.61", "F 0.63 10.74 11.55", "Si 8.01 0.57 10.91", "N 0.38 6.57 10.85", "N 6.87 1.80 10.66", "H 1.01 5.79 10.61", "F 1.68 1.82 10.53", "Si 5.17 1.88 10.53", "H 7.32 2.68 10.44", "Si 0.48 2.97 10.37", "F 11.00 1.09 10.28", "F -2.23 8.63 10.27", "F 6.75 8.92 10.26", "F 8.57 5.12 10.23", "F 2.01 8.76 10.19", "H -4.03 10.68 9.83", "H -0.62 10.18 9.80", "H 5.97 6.55 9.79", "H 4.59 9.55 9.79", "H -2.24 5.63 9.73", "N 2.24 11.31 9.52", "N 8.75 7.57 9.15", "Si 10.47 0.24 9.06", "Si 1.56 9.78 9.03", "N 4.63 2.39 9.00", "Si 7.73 8.96 9.00", "Si 8.09 5.99 9.00", "Si -2.72 7.81 8.99", "N -1.98 6.28 8.99", "N 6.40 6.13 8.98", "N -4.46 10.35 8.97", "N -0.13 9.90 8.95", "N 4.62 10.11 8.94", "N -0.09 2.24 8.91", "H 4.69 3.40 8.88", "H 0.41 1.38 8.77", "N 4.41 7.63 7.68", "N -2.19 3.80 7.68", "N -2.17 11.35 7.67", "Si -1.16 2.41 7.61", "N 10.89 1.04 7.58", "Si -1.51 5.39 7.58", "Si -1.15 9.97 7.57", "Si 5.10 9.22 7.57", "Si 5.42 6.22 7.57", "Si -3.88 11.16 7.56", "N 2.00 9.01 7.56", "N -2.20 8.59 7.55", "N 8.54 5.17 7.55", "Si 5.05 1.56 7.55", "N 6.81 8.97 7.54", "Si 9.28 3.61 7.52", "Si 2.71 7.44 7.51", "N 0.17 5.22 7.49", "N 4.34 4.90 7.48", "N 6.74 1.40 7.45", "N 2.10 1.34 7.44", "N 2.18 3.80 6.18", "N 2.19 11.39 6.15", "N 8.77 7.58 6.12", "N -0.24 2.36 6.11", "Si 10.49 0.22 6.11", "N 6.36 6.18 6.11", "Si 1.49 2.21 6.11", "Si 1.16 5.20 6.11", "N 4.63 10.03 6.10", "N -1.98 6.21 6.10", "N -0.22 9.95 6.10", "N 2.18 6.61 6.10", "N -4.39 10.36 6.10", "N 4.61 2.42 6.10", "Si 7.74 1.39 6.10", "Si 3.89 3.99 6.09", "N 8.78 2.79 6.09", "Si 8.08 6.00 6.09", "Si 1.51 9.81 6.09", "Si -2.67 7.79 6.09", "Si 7.74 8.97 6.09"]}, "beyond_DFT": {"method": "The RPA is exact exchange and the random-phase approximation's correlation on PBEsol's orbitals, in our DFT code, as single points without spin on the r²SCAN+rVV10 structures, and rSE adds renormalised single excitations. The slabs have one shifted k-point, or 2×2 where that needed a large correction, and 10 Å or more of vacuum, and the response a cutoff of 200 eV, with our DFT code's own corrections for the mesh and that cutoff. A 2×2 mesh moved three such energies by at most 2%, and six with large corrections by 1 to 22% (about 0.02 eV at most). 400 eV moved three on Si(100) by about 1%. These values haven't been checked against measurements.", "k_mesh": "1×1", "reaction": "HF(g) → HF(surface, split or whole)", "mean_from_the_starting_surface_eV": {"RPA": -0.96, "RPA+rSE": -1.11}}, "run_times": ["r²SCAN+rVV10 relaxation of the starting surface in our DFT code, with other functionals' single points (141 atoms): 465 s on 16 vCPUs (AMD EPYC).", "r²SCAN+rVV10 relaxations of a gas in our DFT code, with other functionals' single points, 3 runs (2 to 5 atoms): 56 to 1,851 s each on 8 vCPUs (AMD EPYC).", "relaxations with the treatment undone, on the learned potential PET-MAD-S (1.6): 36 s on 16 vCPUs (AMD EPYC 9755).", "HSE06 single points in our DFT code, from r²SCAN+rVV10's states (141 atoms): 1,055 s on 32 vCPUs (AMD EPYC 9755).", "basin hopping on the learned potentials PET-MAD-XS and PET-MAD-S (1.6), 4 runs (157 atoms): 7,682 to 9,424 s each on 16 vCPUs (AMD EPYC, Intel Xeon).", "random changes to structures, with no calculation, 2 runs: 7 to 8 s each on 4 vCPUs (AMD EPYC).", "relaxations with a learned potential, and not DFT, 4 runs (157 atoms): 3 to 53 s each on one shared H100.", "r²SCAN+rVV10 relaxations of a coverage's candidates in our DFT code, with other functionals' single points, 3 runs (157 atoms): 1,460 to 4,984 s each on 16 vCPUs (AMD EPYC 9755, Intel Xeon 6975P-C).", "r²SCAN+rVV10 relaxations of the surfaces that products leave behind, in our DFT code, with other functionals' single points (153 atoms): 1,873 s on 16 vCPUs (AMD EPYC 9755).", "HSE06 single points in our DFT code, from r²SCAN+rVV10's states (157 atoms): 102 s on one H100.", "the RPA on PBEsol's orbitals, in our DFT code, 2 runs (141 to 157 atoms): 92 to 94 s each on one H100.", "the RPA on PBEsol's orbitals, in our DFT code (2 atoms): 10 s on one H200."]}